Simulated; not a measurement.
{"formula": "Y11Cu4Al9", "space_group": "Cmmm", "property": "electric field gradients and quadrupole couplings", "method": {"name": "r²SCAN", "program": "dft", "known_error": "In our tests on 74 crystals, 83 quadrupole couplings of various elements lay typically 10% from the measured ones, and within 25% four times in five, though small ones can be far off."}, "notes": ["The gradients are for atoms at rest. Vzz is the tensor's principal value of largest size. A coupling is the size of eQVzz/h, for the isotope's tabulated quadrupole moment Q (Stone, IAEA, INDC(NDS)-0833, 2021). A site's number counts its element's sites in the structure's order."], "caution": "Some of these results are doubtful; see the notes after them.", "structure": {"cell": {"a": 14, "b": 21.038, "c": 3.591}, "sites": [["Y", "2a", 0, 0, 0], ["Y", "4g", 0.3071, 0, 0], ["Y", "4i", 0, 0.1633, 0], ["Y", "4i", 0, 0.3718, 0], ["Y", "8p", 0.2379, 0.1736, 0], ["Cu", "8q", 0.1534, 0.3984, 0.5], ["Al", "2c", 0.5, 0, 0.5], ["Al", "8q", 0.1014, 0.2672, 0.5], ["Al", "8q", 0.1492, 0.069, 0.5]], "relaxed_in": "r²SCAN", "starting_structure": "a calculated one from the Alexandria database"}, "values": {"sites": {"Y1": {"Vzz_1e21_V_per_m2": 4.96, "asymmetry": 0.87}, "Y2": {"Vzz_1e21_V_per_m2": 4.38, "asymmetry": 0.87}, "Y3": {"Vzz_1e21_V_per_m2": 3.01, "asymmetry": 0.09}, "Y4": {"Vzz_1e21_V_per_m2": 4.41, "asymmetry": 0.9}, "Y5": {"Vzz_1e21_V_per_m2": 4.16, "asymmetry": 0.36}, "Cu": {"Vzz_1e21_V_per_m2": 3.63, "asymmetry": 0.38, "Vzz_axis": "along c", "isotope": "63Cu", "quadrupole_coupling_size_MHz": 19.3, "highest_NQR_line_MHz": 9.9}, "Al1": {"Vzz_1e21_V_per_m2": 0.93, "asymmetry": 0.19, "isotope": "27Al", "quadrupole_coupling_size_MHz": 3.31, "highest_NQR_line_MHz": 0.987}, "Al2": {"Vzz_1e21_V_per_m2": 1.52, "asymmetry": 0.09, "isotope": "27Al", "quadrupole_coupling_size_MHz": 5.39, "highest_NQR_line_MHz": 1.61}, "Al3": {"Vzz_1e21_V_per_m2": 1.28, "asymmetry": 0.83, "isotope": "27Al", "quadrupole_coupling_size_MHz": 4.53, "highest_NQR_line_MHz": 1.23}}}, "ground_state": {"method": "r²SCAN", "program": "dft", "energy_above_hull_meV_per_atom": 28, "magnetic_order": "none"}, "notes_on_the_results": {"notes": ["By Löwdin's projections, Cu's d orbitals hold 9.66 electrons, and dxy + dx²−y² − (dxz + dyz)/2 − dz² is 0.00, with z along the axis of Vzz. These counts move charge from anions to cations, so they compare only between sites with like neighbours, and to about 0.03 electron. A positive imbalance makes Vzz more positive, but uneven p orbitals, which aren't counted, often outweigh it.", "At Y1, Y2, Y3, Y4, Y5, Al1, Al2 and Al3, a coarser mesh of k-points may change the gradient by up to a quarter, or by 0.04 × 10²¹ V/m² where it is small.", "Where the asymmetry is near 1, Vzz's sign and axis say little."]}, "run_times": {"this_property": ["r²SCAN single point with electric field gradients, 2 runs (24 atoms): 14 s (168 k-points) and 26 s (360 k-points) on 16 vCPUs (AMD EPYC).", "r²SCAN single point (24 atoms, 168 k-points): 34 s on 16 vCPUs (AMD EPYC).", "Together these used 20 vCPU-minutes."]}}